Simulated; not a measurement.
{"formula": "CsIn3O5", "space_group": "Pnma", "property": "refractive index and optical absorption", "method": {"name": "r²SCAN by independent particles, moved to HSE06's gap, without excitons, local fields, phonons or spin–orbit coupling", "program": "dft", "known_error": "In our tests on 54 crystals with direct gaps over 1.2 eV, it missed the refractive index measured below the gap by 3% on average, while Abbe numbers were about a quarter too high, and absorption near the edge was often only half the measured."}, "notes": ["The onsets share the error of HSE06's gap. In our tests on 31 oxides and halides of Zn, Cd, Ga, In, Ge, Sn or Sb, HSE06's gap was nearly always narrower than the measured one, by 0.55 eV on average.", "The remaining notes are on the crystal's structure and ground state.", "The gap of an oxide of Zn, Cd, In or tetravalent Sn in r²SCAN is often half the real one."], "values": {"refractive_index_at_long_wavelengths": 1.94, "electronic_permittivity": 3.78, "refractive_index_at_589_nm": 2.0, "refractive_index_at_589_nm_by_polarisation": {"along a": 1.97, "along b": 2.02, "along c": 2.0}, "birefringence_at_long_wavelengths": 0.047, "birefringence_at_589_nm": 0.044, "abbe_number": 22, "onset_of_direct_absorption_at_1_per_μm_eV": 3.34, "onset_above_band_gap_eV": 0.28, "onset_of_direct_absorption_at_10_per_μm_eV": 4.18, "direct_absorption_at_589_nm_per_μm": 0, "efficiency_of_an_ideal_solar_cell_0.5_μm_thick_by_direct_absorption_percent": 2.2}, "structure": {"cell": {"a": 10.181, "b": 3.358, "c": 16.517}, "sites": [["Cs", "4c", 0.0345, 0.25, 0.121], ["In", "4c", 0.104, 0.25, 0.6652], ["In", "4c", 0.1861, 0.25, 0.3206], ["In", "4c", 0.3557, 0.25, 0.9903], ["O", "4c", 0.0251, 0.25, 0.4237], ["O", "4c", 0.2179, 0.25, 0.5578], ["O", "4c", 0.2283, 0.25, 0.8899], ["O", "4c", 0.3141, 0.25, 0.2205], ["O", "4c", 0.4266, 0.25, 0.7723]], "relaxed_in": "r²SCAN", "starting_structure": "a calculated one from the Materials Project"}, "ground_state": {"method": "r²SCAN", "program": "dft", "energy_above_hull_meV_per_atom": 0, "magnetic_order": "none"}, "notes_on_the_results": {"notes": ["Every transition is moved up by 0.86 eV, which makes the least direct gap 3.12 eV, as in HSE06. The band gap in HSE06 is 3.07 eV, and without phonons nothing is absorbed between the two.", "The transition across r²SCAN's least direct gap, at Γ, is weak: its Kane energy 2|p|²/m is 0.84 eV, as a mean over polarisations (2.5 along a, 0.00 along b and 0.00 along c). That is summed over the 6 transitions within about 0.03 eV of the lowest. The first transition at that point whose mean Kane energy is 1 eV or more lies 0.31 eV higher.", "Some polarisation reaches 1 per μm at 3.17 eV, and at 3.59 eV all of them do, a spread of 0.42 eV. By axis, it is first reached at 3.17 eV along a, 3.59 eV along b and 3.43 eV along c.", "Up to 10 eV, the mean ε₂, smoothed by 0.1 eV, has a peak of 3.7 at 8.0 eV.", "Sunlight (AM1.5G) offers 1.5 mA/cm² above the band gap of 3.07 eV, of which a film 500 nm thick on a mirror, with no reflection at its front, absorbs 0.9 by direct transitions. With only the radiative loss of a perfect absorber with that gap, a film's efficiency would be 2.2%."]}, "run_times": {"this_property": ["HSE06 single point with band energies (36 atoms, 24 k-points, bands at 6 k-points): 40 s on 32 vCPUs (AMD EPYC).", "r²SCAN single point with independent-particle optics (36 atoms, 42 k-points, 272 bands, k·p interpolation between the k-points): 60 s on 16 vCPUs (AMD EPYC).", "r²SCAN single point with independent-particle optics (36 atoms, 42 k-points, 1 k-point for the optics, 53 empty bands): 32 s on 16 vCPUs (AMD EPYC).", "Together these used 46 vCPU-minutes."]}}